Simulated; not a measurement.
{"formula": "K2ZrWN4", "space_group": "I-4", "property": "spin–orbit splittings at the band edges", "method": {"name": "r²SCAN with spin–orbit coupling", "program": "dft", "known_error": "In our tests on 11 semiconductors with no atom heavier than tellurium, r²SCAN's split-off energies were typically 5% under the measured ones (in Carrier and Wei, arXiv:cond-mat/0403409), while its gaps are usually too narrow, and its spin splittings have had only one test against measurement (Sakano et al., arXiv:1205.3005)."}, "notes": ["The bands, and so the gap, were made self-consistent with spin–orbit coupling, with no atom moved.", "Coordinates of k are in the reciprocal axes of the conventional cell.", "The remaining notes are on the crystal's structure and ground state.", "The gap in r²SCAN is typically 20 to 30% too narrow, by our tests."], "structure": {"cell": {"a": 5.867, "c": 8.661}, "sites": [["K", "2a", 0, 0, 0], ["K", "2c", 0, 0.5, 0.25], ["Zr", "2b", 0, 0, 0.5], ["W", "2d", 0, 0.5, 0.75], ["N", "8g", 0.1212, 0.2665, 0.6296]], "relaxed_in": "r²SCAN", "starting_structure": "a calculated one from the Open Quantum Materials Database"}, "values": {"r²SCAN_gap_without_the_coupling_eV": 2.84, "r²SCAN_gap_with_the_coupling_eV": 2.83, "valence_top_at": "Γ", "conduction_bottom_at": "near k = (0, 0, 0.42)", "valence_spin_splitting_meV": 0, "valence_spin_splitting_coefficient_α_eV_Å": "under 0.05", "conduction_spin_splitting_meV": 0}, "ground_state": {"method": "r²SCAN", "program": "dft", "energy_above_hull_meV_per_atom": 0, "magnetic_order": "none"}, "notes_on_the_results": {"notes": ["Without the coupling, neither edge is a threefold level that lies clear of the other bands, so no split-off energy is given.", "Spins at the valence edge: the band's two branches lie within 1 meV of each other. Near Γ they have no splitting that is linear in k, or one with a coefficient under 0.05 eV Å. The fit gives about 0.029, which is too small to be resolved here.", "Spins at the conduction edge: the band's two branches lie within 1 meV of each other. The edge is a valley away from the k-points at which time reversal makes them meet, so it has no linear coefficient. Of such points the band comes nearest to the edge at Γ, 60 meV higher, near which its branches part by 2αk, with α of 0.13 eV Å across [0 0 1] and next to nothing along it."]}, "run_times": {"this_property": ["r²SCAN+SOC single point with band energies (8 atoms, 4×4×4 k-mesh, with a search for the band edges over many further k-points): 12 s on 16 vCPUs (AMD EPYC)."]}}